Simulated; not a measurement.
{"formula": "YNiB4", "space_group": "Pbam", "property": "optical response and colour of a metal", "method": {"name": "r²SCAN", "program": "dft", "known_error": "In our tests on 21 metals, its reflectance near 633 nm missed the measured one by 4 percentage points in the median, but by 19 to 28 in copper, TiN and AuAl₂, and in an earlier test by 38 in VN."}, "notes": ["The spectrum is that of independent particles, without local fields or spin–orbit coupling. The free electrons' damping isn't calculated, but taken as 0.1 eV. The transitions between bands are smeared by 0.1 eV, and their lifetimes, which would smooth peaks and dips, are left out.", "A reflectance is a flat surface's at normal incidence, and the colour is that of its mirror reflection in daylight. They and ε are means over polarisations. The film is free-standing and has that mean ε, and the sunlight is AM1.5G. The sphere is far smaller than the wavelength, and a value for a range is a mean over photon energy.", "The lowest plasmon is taken as the first energy at which ε₁ rises through zero with an ε₂ under 2, or under 5 if that zero is sharp. The strongest peak of energy loss can lie far higher. Over 8 eV ε₁ often grazes zero, so the plasmon can be many eV wide, and another zero could have counted. Its energy hasn't been tested against measurement."], "caution": "The crystal's structure or ground state is in some doubt; see the notes after the results.", "structure": {"cell": {"a": 5.903, "b": 11.448, "c": 3.413}, "sites": [["Y", "4g", 0.1268, 0.1503, 0], ["Ni", "4g", 0.133, 0.412, 0], ["B", "4h", 0.0216, 0.6903, 0.5], ["B", "4h", 0.1127, 0.5467, 0.5], ["B", "4h", 0.1388, 0.9667, 0.5], ["B", "4h", 0.2167, 0.8156, 0.5]], "relaxed_in": "r²SCAN", "starting_structure": "a guess, made by putting other elements into another crystal's structure, and relaxing or resizing it with learned potentials"}, "values": {"unscreened_plasma_energy_of_free_electrons_eV": 3.18, "least_unscreened_plasma_energy_over_polarisations_eV": 2.23, "polarisation_of_plasmon_and_onset": "along c", "lowest_plasmon_eV": 19.28, "interband_onset_eV": null, "reflectance_percent": {"450 nm": 38, "550 nm": 36, "633 nm": 42, "650 nm": 42}, "permittivity_at_633_nm": {"ε1": 3.2, "ε2": 12}, "interband_ε2": {"0.5 eV": 51, "0.75 eV": 40, "1 eV": 23, "1.25 eV": 17, "1.5 eV": 12, "2 eV": 12, "3 eV": 11, "5 eV": 8.6}, "colour_CIELAB": {"L*": 68, "a*": 4, "b*": -1, "C*": 4}, "sunlight_absorbed_by_an_opaque_piece_percent": 52, "daylight_through_a_10_nm_film_percent": 38, "width_of_hyperbolic_range_eV": 0.0, "absorption_of_a_small_sphere_in_water_um2_per_um3": {"400 to 700 nm": 15, "700 to 1350 nm": 8.5}, "mean_interband_ε2_from_800_to_2500_nm": 27}, "ground_state": {"method": "r²SCAN", "program": "dft", "energy_above_hull_meV_per_atom": 63, "magnetic_order": "none"}, "notes_on_the_results": {"notes": ["The free electrons' plasma energy is 3.18 eV (2.9 along a, 2.2 along b and 4.1 along c). The plasmon is given for light polarised along c, where the crystal conducts best. That polarisation's ε₁ first rises through zero at 1.46 eV, but with an ε₂ of 15 that is too damped to count as a plasmon. The lowest zero that is sharp, or has little loss, is the plasmon at 19.28 eV.", "For light polarised along c, the ε₂ of the transitions between bands is already over 1 at 0.3 eV, the lowest energy that is looked at, so no onset is given. A clear window, in which it stays under 1 just above the plasmon, is looked for only where the plasmon lies under 5 eV.", "At 633 nm, depending on the polarisation, it reflects 38% along a, 43% along b and 44% along c, a contrast of 6 points.", "The absorption of a small sphere of it in water has no strong, clear peak between 0.5 and 5 eV, but rises to 47 μm² per μm³ by 5 eV. The sphere's plasmon needs ε₁ near −3.5 and a small ε₂.", "From 3.99 eV to 5.17 eV, ε₁ is negative for one polarisation and positive for another, and that is the widest of several such stretches. But to count as hyperbolic it has to be larger in size than ε₂ in both, and no such range is 0.05 eV wide. Within that stretch it comes nearest at 4.56 eV, where ε is 4.7 + 8.5i along a, 5.2 + 8.7i along b and −1.3 + 8.4i along c.", "The remaining notes are on the crystal's structure and ground state.", "The crystal lies 63 meV per atom above another structure of this formula, one from the Materials Project in space group I4/mmm."]}, "run_times": {"this_property": ["r²SCAN single point with independent-particle optics (24 atoms, 270 k-points, 135-point k-mesh for the optics, 203 bands, k·p interpolation between the k-points): 83 s on 16 vCPUs (Intel Xeon)."]}}